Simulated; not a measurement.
{"property": "adsorption energy", "adsorbate": "RuCp2", "adsorbate_name": "bis(cyclopentadienyl)ruthenium", "adsorbate_formula": "C10H10Ru", "surface": "bare amorphous HfO₂", "series": ["Adsorption of RuCp2 on bare HfO₂, changing its form and face", "Adsorption of RuCp2 on amorphous HfO₂, changing how the surface is ended"], "definition": "The energy of the slab with one adsorbate, less those of the relaxed clean slab and the free adsorbate, so that a negative one means binding. It has no zero-point, thermal or spin–orbit term.", "method": "Plane-wave PAW DFT, with a dipole correction and Gaussian smearing of 0.01 eV, extrapolated to none. r²SCAN+rVV10 relaxed the slabs at a cutoff of 570 eV with the Γ point. rev-vdW-DF2, RPBE-D3, HSE06-D3 and ωB97M-V are self-consistent single points on those structures, at 510 eV (570 for ωB97M-V). D3 is the dftd3 library's, with zero damping for RPBE and Becke–Johnson damping for HSE06. The free adsorbate is in a box, at Γ, relaxed from a conformer that the learned potential OrbMol chose. The DFT code's cutoffs are the middle of a smooth edge, and its single points have its search for lower electronic states. The slab's runs have no spin, and that with the adsorbate was tested for a magnetic state.", "slab": "The slab was cut from a glass that the learned potential PET-MAD-S 1.6 quenched from the melt, and that r²SCAN+rVV10 relaxed to zero stress. Its lower part is held, and carries three split water molecules. That potential placed the water, and annealed the slab, and r²SCAN+rVV10 then chose among several forms. Its cell has 59 O, 28 Hf and 6 H, and one adsorbate on one side, which is 0.84 per nm².", "search": "The learned potential PET-MAD with D3 and another learned potential proposed poses from 240 starts and 48 further moves. DFT took a few steps in 14 trials, and went on to relax 4. The search was for the whole molecule, and didn't look for its reactions, whose products may lie much lower. A further search with PET-MAD, from 80 more starts, let the molecule's ligands slip on its metal, and DFT's trials include its best whole poses. Starts were put in contact, so a barrier may lie between the gas and a structure here.", "known_errors": "Against 25 measured energies of small molecules on bare MgO, TiO₂ and ZnO, r²SCAN+rVV10 passed our check. It missed them by 0.12 eV on average (20% of their mean), always binding too strongly, and changes between like cases by 0.08 eV (23%). The other methods' errors in the energies were 9% in rev-vdW-DF2, 17% in RPBE-D3, 24% in HSE06-D3 and 19% in ωB97M-V. None of those adsorbates had Ru, so this case counts as unchecked. In 76 adsorptions of molecules on silicon and, less often, its oxide and nitride, mostly weak ones, the mean differences from our values corrected to CCSD(T) were 8% (0.05 eV) for r²SCAN+rVV10, 10% for rev-vdW-DF2, 12% for ωB97M-V, 15% for RPBE-D3 and 17% for HSE06-D3. In 70 random cases, two searches that were at least as thorough as this one differed by over 0.05 eV in five (by up to 1.2 eV, or about 50%), and in a sixth only one of them found a minimum with the molecule whole. So a lower structure is missed in a few per cent or more. In 25 cases, 1.3 to 2 times the area moved the energy by 0.02 eV on average (1%), and 0.19 at most. In 27 cases on nine crystalline faces, a slab half as thick again moved it by 0.01 eV on average (1%) and 0.08 at most, but on rutile TiO₂(110) the thickness moved it by up to 0.3 eV (12%). ", "notes": ["This is one patch of 1.2 nm² of one glass, whose sites differ from each other and from other patches'."], "adsorption_energy_eV": {"r²SCAN+rVV10": -1.18, "rev-vdW-DF2": -0.94, "RPBE-D3": -0.89, "HSE06-D3": -1.27, "ωB97M-V": -1.22}, "agreement": "The 5 functionals agree on the sign. They span 0.38 eV, or 32% of r²SCAN+rVV10's value.", "log10_of_the_desorption_rate_per_s": {"about": "Only an estimate, which takes the binding energy for the barrier. Its prefactor of 1e16 per second is assumed, and could be off by two or three powers of ten. Each 0.1 eV of error in the energy is about another, and r²SCAN+rVV10 mostly binds too strongly, so the true rate is probably higher, and may lie outside the range. A reaction may come first.", "150 °C": {"r²SCAN+rVV10": 2, "range_over_the_functionals": [1, 5]}, "300 °C": {"r²SCAN+rVV10": 6, "range_over_the_functionals": [5, 8]}}, "in_r²SCAN+rVV10": {"geometry": {"about": "A bond here is a distance within 0.4 Å of the sum of two covalent radii, or 0.3 Å with H.", "binding": "2 of its C are each bonded to 1 Hf of the surface.", "bonds_to_the_surface": {"adsorbate C (which had bonds to 2 C, 1 H and 1 Ru) to surface Hf (which had bonds to 5 O)": {"ang": [2.66, 2.75], "bond_index_ICOBI": [0.14, 0.11]}}, "height_of_its_lowest_C_over_the_outermost_O_ang": 0.66, "its_most_changed_bonds_free_and_adsorbed_ang": {"C–C": [[1.429, 1.46], [1.429, 1.435], [1.429, 1.425], [1.429, 1.432]], "Ru–C": [[2.177, 2.157], [2.177, 2.162], [2.178, 2.189], [2.177, 2.171]]}, "largest_move_in_the_slab_but_for_H_ang": {"O": 0.14}, "shortest_distance_to_its_periodic_images_ang": 5.84}, "parts_of_the_energy_eV": {"straining_the_slab": 0.21, "straining_the_adsorbate": 0.05, "between_its_periodic_images_without_the_slab": 0.0, "joining_the_two_in_those_shapes": -1.44}, "rVV10's_term_within_the_whole_eV": -0.48, "bader_charges_e": {"net_on_the_adsorbate's_atoms": 0.08, "at_its_closest_bonds_before_and_after": {"adsorbate C (which had bonds to 2 C, 1 H and 1 Ru)": [-0.11, -0.26], "surface Hf (which had bonds to 5 O)": [2.67, 2.67]}}, "dipole_of_the_free_adsorbate_debye": 0.0, "shift_of_the_vacuum_level_on_adsorption_eV": -0.95, "other_relaxed_structures": [{"binding": "1 of its C is bonded to 1 Hf of the surface.", "closest_bonds": ["adsorbate C (which had bonds to 2 C, 1 H and 1 Ru) to surface Hf (which had bonds to 6 O), 2.60 Å"], "energy_from_the_same_zero_eV": -1.12}], "structure": {"about": "In Å, from the slab's nearest atom, with z along the outward normal.", "cell_ang": [[11.045, 0.0, 0.0], [-0.301, 10.819, 0.0], [0.0, 0.0, 32.0]], "adsorbate": ["Ru -0.17 -3.44 3.25", "C -1.03 -3.69 5.24", "C -1.51 -2.47 4.68", "C -0.40 -1.62 4.43", "C 0.78 -2.31 4.84", "C 0.39 -3.59 5.34", "H -1.63 -4.53 5.54", "H -2.55 -2.24 4.46", "H -0.43 -0.63 3.99", "H 1.79 -1.93 4.78", "H 1.05 -4.35 5.73", "C -1.16 -3.90 1.39", "C -0.61 -5.11 1.93", "C 0.80 -4.95 2.01", "C 1.15 -3.65 1.54", "C -0.05 -2.98 1.14", "H -2.21 -3.67 1.27", "H -1.17 -5.99 2.19", "H 1.49 -5.71 2.36", "H 2.14 -3.25 1.46", "H -0.13 -1.94 0.82"], "nearest_atoms_of_the_slab": ["O 0.00 0.00 0.00", "O -2.11 -2.07 -0.79", "O 3.18 -4.93 -0.31", "Hf -1.08 -3.82 -1.27", "O 1.40 -7.77 0.48", "O -2.21 -5.70 -0.83", "Hf -0.78 -0.47 -1.78", "O -0.04 -2.51 -2.38", "O -4.57 -3.86 -1.02", "O 0.29 -5.35 -1.24", "Hf 1.97 -6.46 -0.89", "Hf 1.52 1.27 -0.37", "Hf 4.47 -4.12 -1.48"]}}, "orbital_levels_from_the_vacuum_eV": {"about": "A thin slab's edges differ from a thick crystal's, and may be those of either face. An empty level within 1.2 eV of the vacuum is left out.", "r²SCAN+rVV10": {"clean_slab_over_the_whole_zone": {"highest_filled": -7.07, "lowest_empty": -2.8}, "free_adsorbate": {"highest_filled": -4.82}, "with_the_adsorbate_on_the_mesh": {"highest_filled": -5.14, "lowest_empty": -1.78, "shares_of_those_on_the_adsorbate": [0.99, 0.04]}}, "HSE06": {"clean_slab_over_the_whole_zone": {"highest_filled": -7.76, "lowest_empty": -2.43}, "free_adsorbate": {"highest_filled": -5.63}, "with_the_adsorbate_on_the_mesh": {"highest_filled": -5.94, "lowest_empty": -1.44, "shares_of_those_on_the_adsorbate": [0.99, 0.07]}}}, "runs_below": "They are those on the slab with its adsorbate, and any that ran out of memory. The references' had like inputs, and are left out with their warnings. The first steps were stopped after six on purpose, which the DFT code can call a failure.", "run_times": ["relaxations with a learned potential, and not DFT (114 atoms): 39 s on one shared H100.", "search for poses with the learned potential PET-MAD-S 1.6.0 and D3, 2 runs (114 atoms): 989 to 1,247 s each on 16 vCPUs (AMD EPYC, Intel Xeon).", "r²SCAN+rVV10 first steps from several poses in the DFT code, 4 runs (114 atoms): 232 to 858 s each on 8 vCPUs (AMD EPYC, Intel Xeon).", "r²SCAN+rVV10 relaxation, 4 runs (114 atoms): 320 to 1,317 s each on 8 vCPUs (AMD EPYC, Intel Xeon).", "r²SCAN+rVV10 single point, 2 runs (114 atoms): 706 to 1,183 s each on 8 vCPUs (Intel Xeon).", "rev-vdW-DF2 and RPBE single points (114 atoms): 92 s on 8 vCPUs (Intel Xeon).", "HSE06 single point (114 atoms): 554 s on 8 vCPUs (AMD EPYC).", "run in the DFT code that needed more memory: 1,683 s on 8 vCPUs (Intel Xeon).", "ωB97M-V single point (114 atoms): 1,560 s on 16 vCPUs (Intel Xeon)."]}